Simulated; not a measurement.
{"subject": "Diffusion of one Ni adatom on Nb(110)", "series": ["Adatoms on Nb(110), in which the adatom changes", "Ni adatoms on metals' bcc (110) faces, in which the substrate's metal changes"], "substrate": "The cell has Nb₆₄ and one adatom, in 11.41 × 11.41 Å at 109°, and is 22.5 Å high. It was cut from the bcc crystal (a = 3.294 Å in r²SCAN+rVV10), with close-packed rows along x, and its lowest 32 atoms are held. The clean slab was relaxed in each semilocal method, also from one random shake, which found nothing lower by over 0.02 eV. No other reconstruction was tried, whatever the real face does.", "method": {"r²SCAN+rVV10": "Plane-wave PAW in the DFT code, with a cutoff of 510 eV (the middle of a smooth one), 3 × 3 k-points centred on Γ, Gaussian smearing of 0.15 eV extrapolated to zero, and a dipole correction. Sites and saddles were run without spin, unless a test of each found a lower magnetic state. Each site and saddle is converged to 0.03 eV/Å on DFT's own forces, and each saddle's DFT curvature along its path is negative or nearly zero, unless a doubt says otherwise. Forces had an SCF tolerance of 1e-6 eV an atom, which is looser than the default. Each energy had the default, and the program's search for lower electronic states.", "PBEsol": "Converged in the same way at its own lattice constant (-0.7%), with a cutoff of 420 eV. Its points began at r²SCAN+rVV10's, and it had no search of its own for other sites or paths.", "RPBE": "Converged in the same way at its own lattice constant (+1.1%), with a cutoff of 420 eV. Its points began at r²SCAN+rVV10's, and it had no search of its own for other sites or paths.", "search": "The learned potential PET-OMat-S v1.0.0, corrected to this case's 10 r²SCAN+rVV10 points, proposed the structures. From 6 unlike places it found 1 site and traced 2 paths between sites, and 1 exchange with one surface atom, of which DFT followed the lowest if it came within about 0.6 eV of the hops. Every energy here is DFT's, but which sites a saddle joins, and the stability of each point in other directions, rest on that corrected potential. An exchange that DFT didn't follow can still end far below the adatom's lowest site.", "left_out": "The energies have no zero-point or thermal part, and no spin–orbit coupling. The cell is neutral, and the surface has no defects but those named."}, "known_errors": ["Against 87 measured barriers on flat faces, mostly of metals, r²SCAN+rVV10's median error is 26% (0.08 eV), more often too high than too low, which misses our mark of 20%. Between cases that share an adatom or a substrate and differ by over 0.1 eV, it has the right order in 169 of 186 pairs, with a mean error of 47% of the mean difference. The measurements have errors too, and those of different laboratories sometimes differ severalfold. On the 67 that all three have, the median errors are 25% in r²SCAN+rVV10, 26% in PBEsol and 19% in RPBE.", "Against 26 measured adsorption energies of metal atoms, nearly all on metals, r²SCAN+rVV10's median error is 26% (0.53 eV; always guessing the measured median gives 15%), and it binds too strongly in 21. That misses our mark of 10%.", "A harder search from other starts, begun on another potential, was made for 24 random cases of this sort. It changed none of 31 barriers by over 0.03 eV, and 2 more had a value in only one of the searches. Rearranged structures are only met by chance, and it met one over 0.1 eV below the usual search's lowest in 1 of those cases. In one its lowest site was 1.6 eV (20%) higher.", "In 15 random cases on flat metals, two more layers with a finer k-mesh and more vacuum changed barriers by a mean of 0.01 eV (2% of their mean size) and at most 0.03 eV, and adsorption energies by a mean of 0.04 eV (1% or less of their mean size) and at most 0.14 eV. In 1 case the larger cell gave no barrier. In one more the two cells' lowest sites were unlike structures, 2.8 eV apart.", "In 11 random cases on flat metals, a wider cell changed barriers by a mean of 0.01 eV (3% of their mean size) and at most 0.07 eV, and adsorption energies by a mean of 0.04 eV (1% of their mean size) and at most 0.11 eV. In one more the two cells' lowest sites were unlike structures, 1.1 eV apart."], "meanings": "An adsorption energy is from the clean slab and the free atom, and is negative where the atom binds. A barrier for hopping is the highest saddle on the lowest route that was found from the adatom's lowest site to a copy of it, less that site's energy. A structure counts as rearranged, and not as a site, if an atom of the slab has left its place, or if the adatom lies over 2 Å below where it would touch the slab from above (by covalent radii).", "energies_eV": {"barrier for hopping, in the easiest direction": {"r²SCAN+rVV10": 0.396, "PBEsol": 0.413, "RPBE": 0.38}, "adsorption energy": {"r²SCAN+rVV10": -4.487, "PBEsol": -5.166, "RPBE": -4.142}}, "agreement_between_methods": ["The barrier for hopping spans 0.033 eV among these 3 methods, or 8% of their mean size.", "The adsorption energy spans 1.024 eV among these 3 methods, or 22% of their mean size.", "They agree on the sign of each energy that more than one of them gives."], "rates_per_second": {"about": "At 25, 100, 250 and 400 °C, for crossing one copy of that saddle from the site that its barrier counts from, by transition-state theory with no tunnelling or recrossing. Every method takes r²SCAN+rVV10's prefactors, which treat the adatom alone, on a held slab, as a quantum harmonic oscillator. The prefactors haven't been checked against measurements, and an error of 0.1 eV in a barrier changes a rate 49-fold at 25 °C and 5.6-fold at 400 °C.", "hopping, in the easiest direction": {"prefactor": "1.7e12, 1.6e12, 1.6e12, 1.6e12 (from vibrations of 1.6, 4.0 and 6.4 THz at the site, and 3.9 and 6.5 THz across the saddle)", "r²SCAN+rVV10": "3.3e5, 7.4e6, 2.5e8, 1.8e9", "PBEsol": "1.7e5, 4.4e6, 1.7e8, 1.3e9", "RPBE": "6.2e5, 1.2e7, 3.6e8, 2.4e9", "fastest_over_slowest": "3.6, 2.8, 2.1, 1.8"}}, "routes_in_r²SCAN+rVV10": {"barrier for hopping, in the easiest direction": "Routes of this height span the whole plane. On the corrected potential one of them has 1 move, of 2.9 Å, and advances by (2.9, 0.0) Å."}, "sites_and_saddles_in_r²SCAN+rVV10": {"lowest site": {"place": "a long bridge (the lattice's own site)", "nearest_neighbours_A": "2 Nb at 2.43, 1 Nb at 2.83, 1 Nb at 2.84", "height_over_the_clean_slab's_outermost_atom_A": 1.75, "most_displaced_atom_of_the_slab": "Nb, by 0.08 Å", "adatom's_Bader_charge_e": -0.64, "adatom's_Hirshfeld_moment_muB": 0.0, "change_in_the_work_function_eV": -0.13, "atoms_around_the_adatom_A": "Ni 0.00 0.00 0.00; Nb 0.97 1.37 -1.75; Nb -0.97 -1.37 -1.75; Nb 1.86 -1.32 -1.69; Nb -1.86 1.32 -1.69; Nb 0.00 0.00 -3.99"}, "saddle of the hop": {"energy_over_the_lowest_site_eV": 0.396, "place": "a short bridge", "nearest_neighbours_A": "2 Nb at 2.37", "height_over_the_clean_slab's_outermost_atom_A": 1.78, "most_displaced_atom_of_the_slab": "Nb, by 0.14 Å", "adatom's_Bader_charge_e": -0.63, "adatom's_Hirshfeld_moment_muB": 0.0, "change_in_the_work_function_eV": -0.13, "adatom's_rough_share_of_the_motion_along_the_path": 0.96, "atoms_around_the_adatom_A": "Ni 0.00 0.00 0.00; Nb -0.52 1.43 -1.82; Nb 0.52 -1.43 -1.82; Nb -2.28 -1.31 -1.68; Nb 2.29 1.31 -1.68; Nb -3.35 1.38 -1.76; Nb 3.35 -1.38 -1.76"}}, "clean_surface": {"work_function_eV": {"r²SCAN+rVV10": 4.67, "PBEsol": 4.6, "RPBE": 4.35}, "top_layer's_d_band_centre_from_the_Fermi_level_eV": {"r²SCAN+rVV10": {"Nb": 0.98}}}, "free_atom": {"moment_muB": {"r²SCAN+rVV10": 2.0, "PBEsol": 2.0, "RPBE": 2.0}}, "run_times": ["r²SCAN+rVV10 relaxation of a bulk metal in the DFT code (1 atoms): 10 s on 8 vCPUs (AMD EPYC).", "r²SCAN+rVV10 relaxation of a clean slab (64 atoms): 424 s on 16 vCPUs (AMD EPYC).", "search for sites and paths on the learned potential PET-OMat-S v1.0.0 (65 atoms): 75 s on 8 vCPUs (Intel Xeon).", "r²SCAN+rVV10 single points that steer the search in the DFT code, 2 runs (65 atoms): 24 to 30 s each on one H100.", "search for sites and paths on the learned potential PET-OMat-S v1.0.0, corrected to the DFT points so far, 2 runs (65 atoms): 97 to 123 s each on 8 vCPUs (Intel Xeon).", "r²SCAN+rVV10 points that settle a minimum, and its search for lower states, in the DFT code (65 atoms): 52 s on one H100.", "r²SCAN+rVV10 points that settle a saddle, and its search for lower states, in the DFT code (65 atoms): 81 s on one H100.", "r²SCAN+rVV10 single point of a clean slab, with the search for lower states, in the DFT code (64 atoms): 826 s on 16 vCPUs (Intel Xeon 6975P-C).", "r²SCAN+rVV10 states of a free atom in the DFT code (1 atoms): 150 s on 8 vCPUs (AMD EPYC).", "r²SCAN+rVV10 single points for the adatom's vibrations in the DFT code, 2 runs (65 atoms): 25 to 26 s each on one H100.", "PBEsol relaxation of a bulk metal in the DFT code (1 atoms): 8 s on 8 vCPUs (AMD EPYC).", "PBEsol relaxation of a clean slab, 2 runs (64 atoms): 22 to 318 s each on 16 vCPUs (AMD EPYC).", "PBEsol single point of a clean slab, with the search for lower states, in the DFT code (64 atoms): 333 s on 16 vCPUs (AMD EPYC).", "PBEsol states of a free atom in the DFT code (1 atoms): 58 s on 8 vCPUs (AMD EPYC).", "PBEsol points that settle a minimum, and its search for lower states, in the DFT code (65 atoms): 26 s on one H100.", "PBEsol points that settle a saddle, and its search for lower states, in the DFT code (65 atoms): 27 s on one H100.", "RPBE relaxation of a bulk metal in the DFT code (1 atoms): 8 s on 8 vCPUs (AMD EPYC).", "RPBE relaxation of a clean slab, 2 runs (64 atoms): 37 to 348 s each on 16 vCPUs (AMD EPYC).", "RPBE single point of a clean slab, with the search for lower states, in the DFT code (64 atoms): 356 s on 16 vCPUs (AMD EPYC).", "RPBE states of a free atom in the DFT code (1 atoms): 18 s on 8 vCPUs (AMD EPYC).", "RPBE points that settle a minimum, and its search for lower states, in the DFT code (65 atoms): 25 s on one H100.", "RPBE points that settle a saddle, and its search for lower states, in the DFT code (65 atoms): 28 s on one H100."]}